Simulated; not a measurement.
{"material": "amorphous Sb₃₂Te₅₀Se₁₈", "nominal_atomic_percent": {"Sb": 32.0, "Se": 18.0, "Te": 50.0}, "how_its_cells_were_made": "A learned potential (a NEP) cooled 6 melts of about 100 atoms (starting temperature 1200 K) at 0.7 to 2.1 K/ps, under 0.3 GPa, and another, PET-MAD, annealed them. VASP, in r²SCAN+rVV10 without spin, then relaxed each glass's atoms and volume at 0 K. The melts were cooled under a load, which was chosen to bring six trial glasses near their measured densities. So fast a quench leaves more disorder than a real glass has, and the composition may really crystallise or unmix.", "remarks": ["Some of these results are doubtful; see the notes after them."], "cell": "Number 2 of 5. One cell's values scatter about the glass's.", "atoms_in_the_cell": {"Sb": 32, "Se": 18, "Te": 50}, "structure": {"method": "A learned potential's quench, last relaxed in r²SCAN+rVV10 by our DFT code.", "cubic_cell_side_angstrom": 15.045, "positions_angstrom": {"Sb": [[7.21, 11.08, 1.38], [8.5, 14.68, 8.91], [14.21, 8.64, 6.23], [4.19, 3.55, 9.8], [6.66, 6.13, 14.37], [3.76, 6.66, 11.92], [10.61, 7.2, 7.39], [14.92, 9.91, 10.22], [8.36, 0.1, 5.01], [8.2, 0.2, 13.78], [1.33, 12.52, 8.22], [10.95, 9.32, 2.89], [14.6, 2.23, 0.2], [13.13, 3.72, 6.77], [4.33, 2.75, 13.78], [11.77, 13.21, 11.62], [12.99, 5.56, 10.6], [2.46, 2.16, 2.68], [1.0, 9.62, 14.16], [4.28, 13.19, 14.4], [3.3, 12.16, 6.14], [0.37, 13.3, 13.23], [3.35, 9.99, 1.94], [14.73, 2.16, 10.36], [13.99, 13.34, 5.17], [3.1, 8.05, 5.73], [1.09, 5.59, 3.12], [12.22, 1.19, 3.59], [6.33, 7.28, 9.02], [7.66, 8.53, 5.41], [14.12, 5.79, 14.59], [4.55, 1.24, 6.81]], "Se": [[13.98, 11.74, 7.19], [14.0, 11.19, 13.98], [2.07, 4.13, 1.03], [3.02, 0.86, 14.85], [11.59, 14.43, 5.4], [11.19, 3.22, 4.89], [8.38, 6.22, 6.46], [0.89, 6.66, 6.02], [1.21, 3.5, 4.63], [5.97, 9.23, 7.23], [5.97, 5.33, 11.53], [13.5, 8.17, 8.72], [7.32, 13.56, 6.74], [14.26, 13.75, 10.91], [4.1, 6.85, 14.5], [2.57, 2.44, 8.02], [13.02, 3.32, 11.98], [0.29, 0.71, 2.14]], "Te": [[4.27, 13.8, 8.98], [10.23, 1.6, 1.53], [2.26, 3.85, 12.02], [5.08, 3.36, 4.93], [6.83, 12.93, 10.5], [12.38, 6.62, 5.25], [2.54, 14.6, 4.91], [5.49, 10.81, 3.6], [11.59, 6.64, 13.48], [8.55, 12.68, 12.75], [2.29, 11.59, 12.12], [0.41, 7.78, 12.03], [9.19, 7.61, 10.85], [8.8, 2.36, 6.65], [13.11, 4.2, 1.63], [9.7, 4.65, 14.08], [8.39, 3.53, 2.96], [12.41, 0.44, 14.68], [6.77, 2.3, 8.62], [5.12, 10.35, 14.52], [2.32, 12.62, 1.33], [8.76, 3.61, 11.66], [9.94, 10.17, 9.73], [10.46, 12.59, 0.71], [0.23, 4.67, 9.11], [1.73, 10.41, 4.5], [9.9, 1.08, 11.53], [11.07, 4.5, 8.6], [5.87, 1.01, 11.98], [13.32, 10.77, 3.27], [5.23, 9.21, 10.91], [14.38, 8.06, 1.14], [9.7, 5.96, 2.17], [7.35, 7.4, 1.91], [13.0, 13.28, 1.62], [6.08, 1.18, 3.58], [7.44, 8.85, 12.63], [3.77, 6.69, 3.34], [3.84, 6.01, 8.37], [6.55, 13.87, 1.13], [0.37, 0.31, 6.7], [10.71, 9.91, 0.11], [9.82, 10.17, 6.3], [11.99, 10.32, 11.68], [9.44, 11.55, 3.76], [6.51, 3.47, 0.73], [3.32, 0.14, 11.12], [12.91, 1.23, 8.32], [2.26, 9.75, 8.59], [10.96, 12.98, 8.93]]}}, "density": {"method": "The volume that VASP's r²SCAN+rVV10 gave after the learned potential's quench.", "known_error": "It was about 4% under the measured density in 32 chalcogenide glasses and films.", "g_per_cm3": 5.7}, "thermal_conductivity": {"method": "Calculated by the harmonic theory of Allen and Feldman, in r²SCAN+rVV10 without spin, by our plane-wave PAW DFT code. That relaxed the cell's atoms again at its volume, to 0.003 eV/Å, and found its force constants by perturbation theory, at 300 eV and Γ. They were interpolated to 4×4×4 wavevectors. The long-ranged forces of the Born charges are left out in this cell, where the filled and empty levels at that k-point, which may be a defect's, lie within 0.5 eV, and the levels there are smeared by 0.05 eV. A mode's diffusivity sums its couplings to the others by the heat flux, and we gave that sum's delta function a Gaussian's standard deviation of 0.28 meV, which is four spacings of the lower half of the modes. The modes have Bose–Einstein statistics, and the structure is frozen at every temperature. Anharmonicity, the long free paths of sound waves, any electrons' heat and a film's interfaces are left out.", "known_error": "It usually reads low, and it failed its check on changes. For about 35 chalcogenide glasses and films at room temperature, it gave a median of about 0.75 of the measured value, and 0.6 to 1.15 for eight in ten. Most bulk selenides read about 0.7, as did Ge₂Sb₂Te₅, the best-measured film, while one laboratory's films and two Te-rich glasses mostly read high. It followed the changes among bulk Ge–Ga–Se glasses, but among like tellurides it did worse than assuming none. Other temperatures are unchecked, and many such glasses soften or crystallise below 600 K.", "at_300_k_w_per_m_k": 0.144, "along_x_y_and_z_at_300_k_w_per_m_k": [0.141, 0.139, 0.15], "by_temperature_w_per_m_k": {"100 K": 0.134, "150 K": 0.14, "200 K": 0.142, "250 K": 0.143, "300 K": 0.144, "400 K": 0.144, "500 K": 0.144, "600 K": 0.145}}, "notes_on_the_results": {"remarks": ["1 of the 6 melts showed Bragg peaks at first, and ended amorphous only when cooled again, faster.", "1 of the 6 melts ended with crystallites or stacked layers, and is left out."]}, "run_times": ["r²SCAN+rVV10 relaxation, perturbation theory and Allen–Feldman sums in our DFT code (100 atoms): 3,282 s on 16 vCPUs (AMD EPYC)."]}